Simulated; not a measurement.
{"formula": "Na2SiO2(OH)2·4H2O", "space_group": "P-1", "property": "band gap", "method": {"name": "HSE06, without phonons or spin–orbit coupling, but for the values that name the coupling", "program": "dft"}, "notes": ["Coordinates of k are in the reciprocal axes of the conventional cell."], "structure": {"cell": {"a": 6.593, "b": 7.843, "c": 8.425, "alpha": 108.71, "beta": 98.05, "gamma": 105.1}, "sites": [["Na", "2i", 0.129, 0.3133, 0.1612], ["Na", "2i", 0.3168, 0.5429, 0.6502], ["H", "2i", 0.0062, 0.8437, 0.2143], ["H", "2i", 0.0703, 0.7697, 0.5797], ["H", "2i", 0.1395, 0.1671, 0.4131], ["H", "2i", 0.1533, 0.469, 0.8915], ["H", "2i", 0.2488, 0.1908, 0.8454], ["H", "2i", 0.2821, 0.9181, 0.4399], ["H", "2i", 0.2912, 0.6869, 0.9879], ["H", "2i", 0.3846, 0.6795, 0.4051], ["H", "2i", 0.422, 0.139, 0.0422], ["H", "2i", 0.4586, 0.68, 0.2385], ["Si", "2i", 0.4699, 0.0359, 0.2667], ["O", "2i", 0.0868, 0.2745, 0.4215], ["O", "2i", 0.1286, 0.2398, 0.8729], ["O", "2i", 0.1722, 0.5959, 0.8868], ["O", "2i", 0.2598, 0.9761, 0.3511], ["O", "2i", 0.3254, 0.8167, 0.5766], ["O", "2i", 0.3847, 0.1541, 0.1551], ["O", "2i", 0.4198, 0.5964, 0.3032], ["O", "2i", 0.4876, 0.1483, 0.857]], "relaxed_in": "r²SCAN+rVV10", "starting_structure": "a calculated one from the Materials Project"}, "values": {"band_gap_eV": 6.41, "gap_type": "indirect", "valence_top_at": "zone-boundary point k = (0.5, −0.5, 0)", "conduction_bottom_at": "Γ", "least_direct_gap_eV": 6.49, "least_direct_gap_at": "Γ", "band_gap_with_spin_orbit_eV": 6.41}, "ground_state": {"method": "r²SCAN+rVV10", "program": "dft", "energy_above_hull_meV_per_atom": 3, "band_gap_eV": 5.13, "magnetic_order": "none"}, "notes_on_the_results": {"notes": ["Spin–orbit coupling doesn't change the gap in r²SCAN on this structure, and so is taken not to change HSE06's."], "on_the_method": {"known_error": "In our tests on 19 crystals other than halides to which it gave over 6 eV, HSE06 missed the measured gap, mostly an edge of absorption, by 0.65 eV on average, and was usually too narrow."}}, "run_times": {"this_property": ["HSE06 single point with band energies (42 atoms, 18 k-points, bands at 6 k-points): 24 s on 16 vCPUs (AMD EPYC).", "r²SCAN single point, 2 runs (42 atoms): 7 s (36 k-points) and 17 s (120 k-points) on 16 vCPUs (AMD EPYC).", "r²SCAN single point with band energies, 2 runs (42 atoms, 36 k-points): 11 s (bands at 30 k-points) and 21 s (bands at 145 k-points) on 16 vCPUs (AMD EPYC).", "r²SCAN+SOC single point with band energies (42 atoms, 36 k-points, with a search for the band edges over many further k-points): 26 s on 16 vCPUs (AMD EPYC).", "Together these used 28 vCPU-minutes.", "Of these, the runs added for a study of the band edges with spin–orbit coupling (methods run: r²SCAN, r²SCAN+SOC) used 22 vCPU-minutes.", "A calculation may also rest on runs that weren't added for it."]}}